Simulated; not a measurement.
{"material": "amorphous SiO₂/largely crystalline HfO₂ with an oxide layer of 75% Ag and 25% Sr", "family": "dipole layers between amorphous silica and largely crystalline hafnia", "design": {"dopant": "Ag", "codopant": "Sr", "share": 25}, "added_cations_1e14_per_cm2": {"Ag": 5.44, "Sr": 1.81}, "method": "Learned potentials made this structure. NEP89 quenched the two films, and PET-MAD relaxed them, and then, with every mass set to 25 u, melted the middle of the stack at 5000 K, held it at 3200 K for 4.5 ps, cooled it to 1400 K in 9 ps and then to 100 K, and relaxed it. r²SCAN at 500 eV (PAW, Γ point, dipole correction) then relaxed it for up to 12 steps, towards 0.12 eV/Å. Atoms tagged 0 stayed where the potentials put them, and those tagged 2 moved as one body. The undoped stacks' and crystalline oxides' values were calculated beforehand in the DFT code, with the same PAW files. A threshold shift is the vacuum step of a blank, which is the same stack with a layer of HfO₂, less this stack's.", "check_against_measurements": "This method missed its check: for six elements, differences between mean shifts were 0.32 V off, where 0.25 was allowed and predicting no change gives 0.44. That supports a large change's direction, and not its size. The other quantities are unchecked. No measured shift was compared for Ag. Measured with Sr alone, in other stacks: the most negative of five caps of unknown dose (Kirsch et al., Applied Physics Letters, 2008), whose shifts were 0.25 to 0.6 V in size (Sivasubramani et al., VLSI Symposium 2007).", "limits": "There is no silicon channel, gate metal or fixed charge, and the layer was put at the interface by hand. The potentials have no explicit long-range electrostatics. PET-MAD's energies favour large dipoles more than r²SCAN's do, so it probably exaggerates differences between layers. The slab's free faces can set its gap. The melt's height is fixed by an assumed volume for each oxide, which the added thickness mostly repeats.", "note": "This is one small glass. Its step scatters from glass to glass by 0.6 to 1.2 V, depending on the layer, so only the mean of many is a prediction. A state's shares are as the DFT code divides it among the atoms, and another division would give other shares.", "zero_of_the_shifts": "The blank only adds HfO₂ to HfO₂, which should shift nothing, yet its vacuum step lies 0.26 ± 0.05 V from that of the stack with no layer, for an unknown cause. So the zero of these shifts is unsure by about that much, and those from the blank were mostly more negative than the measured ones.", "threshold_shift_of_all_cells_V": {"mean": -1.051, "standard_error": 0.075, "cells": 123, "mean_from_the_stack_with_no_layer": -0.787}, "r2SCAN": {"vacuum_step_hafnia_less_silica_eV": -0.988, "slab_gap_eV": 2.461, "highest_filled_state_shares": {"Si": 0.02, "O": 0.38, "Hf": 0.0, "Ag": 0.59, "Sr": 0.0}, "lowest_empty_state_shares": {"Si": 0.03, "O": 0.4, "Hf": 0.05, "Ag": 0.51, "Sr": 0.01}, "threshold_shift_V": -0.43, "largest_force_left_eV_per_angstrom": 0.084, "dopants": {"Ag": {"effective_coordination_number": 3.02, "oxygen_bond_angstrom": 2.262, "share_of_its_oxygens_on_Si": 0.83, "share_of_its_oxygens_on_Hf": 0.28}, "Sr": {"effective_coordination_number": 4.71, "oxygen_bond_angstrom": 2.518, "share_of_its_oxygens_on_Si": 0.67, "share_of_its_oxygens_on_Hf": 0.44}}, "Si_O_Si_bridges": 41, "oxygens_on_one_Si": 14, "O_O_bonds": 0}, "structure_from_the_learned_potentials": {"cell_angstrom": [10.5, 10.5, 28.0], "elements": "Si O O Si Si Si Si O O Si Si O Si O O O O O O Si O O Si O O O O Si O Si O Si O O O O O O Si O O O Si O Si O Si Si O Si O Si Si O O Si O O O O O O O Si O Si O O O O O O O O O Hf Hf Hf O O O Hf O Hf O Hf O Hf Hf Hf O O O Hf O O Hf Hf O O Hf Hf O O O Hf O O Hf O O Hf O O O O O Hf Hf O O Hf O O Hf O O Hf Hf O O O O O O O O O O O Hf O O O Ag Sr Ag O O Sr Ag Ag O Ag Ag O O", "tags": "0001100000110101011101100110010111110111010011111000110111100100101010101212122222122221221121121121212111221112112121221122122221112112112111221111111111111", "positions_angstrom": [[0.76, 0.581, 5.762], [4.452, 4.374, 7.928], [8.65, 3.185, 6.651], [3.144, 3.485, 12.049], [9.844, 5.299, 10.155], [4.683, 7.5, 6.461], [5.706, 1.906, 5.854], [0.191, 9.733, 6.468], [2.17, 0.05, 5.109], [8.631, 1.666, 6.062], [6.106, 7.136, 10.425], [4.518, 7.348, 10.22], [9.533, 9.768, 7.611], [0.124, 5.782, 13.77], [4.379, 6.017, 5.848], [0.434, 4.69, 11.196], [1.183, 1.844, 6.687], [10.286, 8.931, 11.233], [8.578, 5.599, 11.086], [5.287, 9.197, 16.95], [5.341, 3.475, 5.59], [5.805, 10.162, 9.185], [7.461, 5.261, 12.211], [3.704, 10.429, 7.364], [3.813, 7.754, 7.817], [1.717, 0.399, 13.358], [10.386, 6.77, 9.677], [9.352, 4.511, 7.255], [2.787, 3.875, 5.951], [1.011, 5.549, 12.473], [4.206, 8.718, 5.471], [0.105, 3.057, 15.077], [10.239, 10.158, 9.051], [9.462, 4.168, 15.43], [0.317, 2.756, 13.485], [5.12, 8.689, 15.454], [7.197, 1.58, 5.311], [6.698, 8.484, 11.061], [3.261, 4.309, 9.07], [6.146, 5.978, 11.555], [8.646, 0.603, 7.304], [3.744, 3.997, 10.596], [1.56, 3.396, 6.898], [2.054, 3.38, 8.444], [3.251, 7.312, 9.241], [2.43, 4.794, 12.81], [0.761, 7.786, 10.611], [0.966, 1.563, 12.552], [2.041, 8.305, 9.728], [7.62, 7.162, 7.61], [9.89, 1.242, 5.069], [4.726, 0.668, 8.394], [6.516, 10.061, 10.676], [7.266, 3.698, 12.337], [8.622, 8.436, 7.607], [9.681, 10.312, 10.613], [6.981, 6.806, 9.073], [3.942, 1.485, 9.499], [7.78, 6.043, 13.646], [9.582, 4.357, 8.851], [0.354, 4.46, 6.619], [2.058, 2.355, 11.631], [4.675, 0.869, 5.134], [4.265, 4.461, 6.303], [10.371, 1.021, 11.436], [3.661, 10.243, 5.739], [2.637, 5.816, 9.157], [8.454, 5.859, 7.026], [1.393, 7.019, 11.882], [5.608, 1.663, 7.471], [1.672, 9.948, 17.206], [6.298, 7.531, 6.723], [7.226, 3.153, 17.26], [6.493, 1.307, 22.929], [7.406, 8.113, 19.117], [5.054, 1.306, 21.403], [6.006, 1.472, 17.385], [10.31, 4.801, 21.399], [6.167, 10.055, 21.116], [8.937, 4.8, 22.867], [3.641, 6.561, 20.924], [10.305, 1.305, 21.4], [10.188, 3.006, 17.692], [5.052, 8.307, 21.409], [3.639, 10.059, 20.921], [7.64, 10.054, 22.501], [8.899, 3.046, 20.916], [3.388, 6.538, 18.483], [7.643, 6.554, 22.502], [7.643, 3.051, 22.499], [2.186, 1.521, 18.574], [10.15, 7.959, 15.492], [3.681, 8.311, 22.881], [0.671, 4.782, 17.572], [4.791, 4.849, 19.269], [8.893, 6.556, 20.917], [3.144, 10.086, 18.679], [8.304, 9.865, 18.874], [1.241, 8.306, 22.928], [7.45, 4.827, 19.165], [2.39, 6.556, 22.506], [8.577, 3.032, 18.871], [6.176, 3.054, 21.108], [9.946, 1.17, 19.328], [9.994, 8.203, 19.174], [3.538, 3.029, 18.865], [0.926, 3.053, 21.108], [6.498, 4.802, 22.929], [0.397, 1.051, 17.555], [2.242, 8.258, 18.96], [1.871, 6.554, 17.089], [2.392, 3.054, 22.502], [4.629, 8.422, 18.274], [6.193, 1.237, 15.396], [0.919, 6.556, 21.115], [4.531, 5.946, 16.924], [0.917, 10.057, 21.115], [8.529, 6.527, 18.815], [2.388, 10.057, 22.505], [8.933, 8.306, 22.872], [5.754, 0.3, 11.862], [9.185, 6.167, 15.182], [3.683, 1.306, 22.878], [3.648, 3.052, 20.92], [6.115, 4.835, 17.6], [6.168, 6.557, 21.118], [1.246, 4.803, 22.928], [10.304, 8.306, 21.401], [5.059, 4.803, 21.405], [1.429, 3.706, 15.858], [6.708, 9.899, 17.371], [9.896, 6.33, 17.256], [8.889, 10.056, 20.914], [2.297, 4.651, 18.72], [4.744, 1.328, 19.247], [6.493, 8.305, 22.932], [4.312, 0.062, 17.033], [9.591, 9.955, 17.33], [1.24, 1.309, 22.93], [4.646, 3.146, 17.174], [0.576, 8.208, 17.422], [10.024, 4.872, 19.313], [3.686, 4.805, 22.874], [8.933, 1.3, 22.874], [8.322, 0.506, 15.387], [4.373, 0.411, 13.84], [5.739, 2.458, 11.034], [7.479, 6.108, 16.792], [4.118, 2.961, 13.206], [3.518, 4.58, 15.107], [6.888, 2.603, 14.023], [6.343, 7.364, 14.482], [8.101, 0.035, 10.552], [1.85, 0.852, 9.387], [0.545, 9.39, 14.268], [10.352, 1.54, 15.641], [7.462, 1.277, 18.888]]}, "structure_after_r2SCAN": {"cell_angstrom": [10.5, 10.5, 28.0], "elements": "Si O O Si Si Si Si O O Si Si O Si O O O O O O Si O O Si O O O O Si O Si O Si O O O O O O Si O O O Si O Si O Si Si O Si O Si Si O O Si O O O O O O O Si O Si O O O O O O O O O Hf Hf Hf O O O Hf O Hf O Hf O Hf Hf Hf O O O Hf O O Hf Hf O O Hf Hf O O O Hf O O Hf O O Hf O O O O O Hf Hf O O Hf O O Hf O O Hf Hf O O O O O O O O O O O Hf O O O Ag Sr Ag O O Sr Ag Ag O Ag Ag O O", "tags": "0001100000110101011101100110010111110111010011111000110111100100101010101212122222122221221121121121212111221112112121221122122221112112112111221111111111111", "positions_angstrom": [[0.76, 0.581, 5.762], [4.452, 4.374, 7.928], [8.65, 3.185, 6.651], [3.16, 3.321, 11.946], [9.886, 5.262, 10.135], [4.683, 7.5, 6.461], [5.706, 1.906, 5.854], [0.191, 9.733, 6.468], [2.17, 0.05, 5.109], [8.631, 1.666, 6.062], [6.114, 7.019, 10.402], [4.524, 7.243, 10.211], [9.533, 9.768, 7.611], [0.08, 5.467, 13.613], [4.379, 6.017, 5.848], [0.532, 4.595, 11.057], [1.183, 1.844, 6.687], [10.29, 8.858, 11.233], [8.644, 5.499, 11.104], [5.101, 8.702, 16.663], [5.341, 3.475, 5.59], [5.774, 10.098, 9.145], [7.456, 4.998, 12.076], [3.704, 10.429, 7.364], [3.813, 7.754, 7.817], [1.688, 0.171, 13.149], [10.401, 6.745, 9.679], [9.352, 4.511, 7.255], [2.787, 3.875, 5.951], [1.06, 5.387, 12.382], [4.206, 8.718, 5.471], [0.112, 2.609, 14.96], [10.264, 10.09, 9.032], [9.645, 3.862, 15.408], [0.329, 2.54, 13.361], [4.877, 8.206, 15.167], [7.197, 1.58, 5.311], [6.675, 8.371, 11.046], [3.253, 4.312, 9.051], [6.171, 5.785, 11.442], [8.646, 0.603, 7.304], [3.744, 3.956, 10.548], [1.56, 3.396, 6.898], [2.054, 3.38, 8.444], [3.259, 7.283, 9.235], [2.458, 4.624, 12.738], [0.787, 7.722, 10.633], [0.978, 1.391, 12.399], [2.073, 8.272, 9.781], [7.62, 7.162, 7.61], [9.89, 1.242, 5.069], [4.726, 0.668, 8.394], [6.496, 9.944, 10.63], [7.285, 3.427, 12.095], [8.622, 8.436, 7.607], [9.659, 10.204, 10.566], [6.996, 6.746, 9.053], [3.947, 1.474, 9.503], [7.705, 5.642, 13.573], [9.582, 4.357, 8.851], [0.354, 4.46, 6.619], [2.05, 2.224, 11.497], [4.675, 0.869, 5.134], [4.265, 4.461, 6.303], [10.32, 0.953, 11.326], [3.661, 10.243, 5.739], [2.611, 5.807, 9.118], [8.454, 5.859, 7.026], [1.397, 6.915, 11.897], [5.608, 1.663, 7.471], [1.537, 9.442, 16.935], [6.298, 7.531, 6.723], [7.102, 2.643, 16.972], [6.273, 0.745, 22.651], [7.215, 7.602, 18.859], [4.835, 0.744, 21.126], [5.863, 0.959, 17.072], [10.09, 4.239, 21.121], [5.947, 9.493, 20.839], [8.718, 4.238, 22.59], [3.421, 5.999, 20.646], [10.085, 0.743, 21.122], [10.037, 2.456, 17.486], [4.832, 7.745, 21.131], [3.419, 9.497, 20.643], [7.42, 9.492, 22.223], [8.679, 2.484, 20.638], [3.202, 5.995, 18.246], [7.423, 5.991, 22.224], [7.423, 2.488, 22.221], [2.0, 0.985, 18.334], [10.112, 7.583, 15.247], [3.462, 7.749, 22.603], [0.464, 4.277, 17.318], [4.6, 4.276, 19.014], [8.673, 5.994, 20.639], [2.997, 9.589, 18.405], [8.133, 9.345, 18.588], [1.021, 7.744, 22.65], [7.262, 4.286, 18.941], [2.17, 5.994, 22.228], [8.395, 2.494, 18.598], [5.956, 2.492, 20.83], [9.747, 0.591, 19.053], [9.8, 7.707, 18.937], [3.348, 2.491, 18.579], [0.706, 2.491, 20.83], [6.278, 4.24, 22.651], [0.236, 0.525, 17.289], [2.067, 7.734, 18.703], [1.724, 6.01, 16.824], [2.172, 2.491, 22.225], [4.434, 7.945, 17.987], [6.133, 0.764, 15.101], [0.699, 5.993, 20.837], [4.422, 5.479, 16.744], [0.697, 9.494, 20.837], [8.329, 6.02, 18.548], [2.168, 9.495, 22.227], [8.714, 7.744, 22.594], [5.746, 0.189, 11.806], [9.166, 5.819, 14.997], [3.463, 0.744, 22.6], [3.428, 2.49, 20.642], [5.977, 4.3, 17.375], [5.948, 5.994, 20.84], [1.026, 4.241, 22.651], [10.084, 7.744, 21.123], [4.839, 4.241, 21.127], [1.464, 3.038, 15.805], [6.544, 9.369, 17.056], [9.76, 5.927, 17.044], [8.669, 9.494, 20.637], [2.116, 4.116, 18.453], [4.545, 0.774, 18.969], [6.274, 7.743, 22.654], [4.156, -0.409, 16.727], [9.438, 9.438, 17.051], [1.021, 0.747, 22.652], [4.506, 2.625, 16.91], [0.456, 7.713, 17.223], [9.823, 4.349, 19.027], [3.467, 4.242, 22.596], [8.713, 0.738, 22.596], [8.233, -0.08, 14.995], [4.244, 0.063, 13.658], [5.75, 2.359, 10.807], [7.341, 5.593, 16.615], [4.119, 2.728, 13.072], [3.402, 4.178, 15.003], [6.873, 2.147, 13.696], [6.226, 6.906, 14.371], [8.083, -0.112, 10.474], [1.842, 0.824, 9.332], [0.458, 9.13, 14.063], [10.208, 1.083, 15.367], [7.272, 0.748, 18.596]]}, "run_times": ["melt and quench of 2 cells with the learned potential PET-MAD, 64 runs (157 atoms): 2,708 to 5,599 s each on 4 vCPUs (AMD EPYC, Intel Xeon).", "r²SCAN relaxation, 125 runs (157 atoms): 108 to 845 s each on 16 vCPUs (AMD EPYC, Intel Xeon).", "HSE06 single point, 4 runs (157 atoms): 424 to 968 s each on 16 vCPUs (AMD EPYC, Intel Xeon)."]}